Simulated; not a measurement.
{"formula": "Rb2NaMnF6", "space_group": "I4/mmm", "property": "magnetic ground state among collinear orders", "method": {"name": "r²SCAN+U (U = 1.7 eV on Mn)", "program": "dft", "known_error": "On oxides and halides with a U in our tests, it told rightly whether a magnet has a net moment or is an antiferromagnet in 158 of 184, missed measured ordered moments by 0.3 μB on average, and gave an order to 10 of 11 that really have none. Its competing phases and elements may have used one too. Put on one zero, their energies agreed within 0.13 meV per atom in nine of ten, but about one magnetic run in fifty ended in another state."}, "notes": ["The moments are spins alone, and a site's is that within a sphere whose radius is about 0.4 of its atom's shortest bond.", "A label such as F1 counts that element's sites, in the structure's order.", "In our tests on five chlorides and bromides, the gap in r²SCAN with a U was up to 1.5 eV too narrow. We have tested no fluoride, whose gap may be several eV too narrow."], "caution": "Some of these results are doubtful; see the notes after them.", "values": {"magnetic_order": "ferromagnetic", "kind_of_order_is_decided_in_this_method": false, "net_moment_μB_per_formula_unit": 4.0, "magnetisation_T": 0.31, "site_moments_μB": {"Mn": 3.3, "F1": 0.06}, "list_of_orders": [{"order": "parallel spins", "energy_meV_per_magnetic_atom": 0}, {"order": "spins opposed in all of the Mn–Mn pairs at 5.88 Å and half at 6.02 Å", "energy_meV_per_magnetic_atom": 0.1}, {"order": "spins opposed in half of the Mn–Mn pairs at 5.88 Å and half at 6.02 Å", "energy_meV_per_magnetic_atom": 0.2}, {"order": "spins opposed in none of the Mn–Mn pairs at 5.88 Å and all at 6.02 Å", "energy_meV_per_magnetic_atom": 0.5}]}, "structure": {"cell": {"a": 5.879, "c": 8.704}, "sites": [["Rb", "4d", 0, 0.5, 0.25], ["Na", "2a", 0, 0, 0], ["Mn", "2b", 0, 0, 0.5], ["F", "4e", 0, 0, 0.2587], ["F", "8h", 0.2747, 0.2747, 0]], "relaxed_in": "r²SCAN+U (U = 1.7 eV on Mn)", "starting_structure": "a measured one from the Crystallography Open Database"}, "ground_state": {"method": "r²SCAN+U", "program": "dft", "energy_above_hull_meV_per_atom": 0}, "notes_on_the_results": {"notes": ["By their coarse meshes of k-points, the list's energies can be several meV off.", "The lowest orders that were compared lie within 1 meV per magnetic atom of each other, so in this method the crystal would order only below about 10 K, if at all, unless other pairs of spins couple more strongly.", "The magnetic order is undecided, since the lowest states are too close to rank with confidence. One of them has opposed spins and no net moment, and the values are for another.", "This is the lowest state found from four collinear starts. The list's distances and energies, per Mn, are from rougher runs with fewer k-points, on the structure relaxed from parallel spins. With the full k-points, and relaxed only where that promised a gain, the best other state lies 0.1 meV per Mn higher. The gap depends on the order: in r²SCAN+U and on the same k-points, another state, with opposed spins and no net moment, has a gap that is 0.16 eV wider.", "The electrons with a U may settle in several states, and this is the lowest that a search found in this cell."]}}